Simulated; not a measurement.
{"formula": "La6SbTe3S2", "space_group": "C2/m", "property": "electric field gradients and quadrupole couplings", "method": {"name": "r²SCAN+rVV10", "program": "dft", "known_error": "In our tests on 74 crystals, 83 quadrupole couplings of various elements lay typically 10% from the measured ones, and within 25% four times in five, though small ones can be far off."}, "notes": ["The gradients are for atoms at rest. Vzz is the tensor's principal value of largest size. A coupling is the size of eQVzz/h, for the isotope's tabulated quadrupole moment Q (Stone, IAEA, INDC(NDS)-0833, 2021). A site's number counts its element's sites in the structure's order.", "Spin–orbit coupling is left out, which can move the gradients at and beside Sb and Te. In our tests it moved some heavy elements' by next to nothing, and Bi's in Bi₂Se₃ by over half."], "caution": "Some of these results are doubtful; see the notes after them.", "values": {"sites": {"La1": {"Vzz_1e21_V_per_m2": -4.53, "asymmetry": 0.03, "isotope": "139La", "quadrupole_coupling_size_MHz": 22.6, "highest_NQR_line_MHz": 4.84}, "La2": {"Vzz_1e21_V_per_m2": -4.2, "asymmetry": 0.16, "isotope": "139La", "quadrupole_coupling_size_MHz": 20.9, "highest_NQR_line_MHz": 4.47}, "Sb": {"Vzz_1e21_V_per_m2": 0.86, "asymmetry": 0.64, "Vzz_axis": "at 74° to its shortest bond (to La)", "isotope": "121Sb", "quadrupole_coupling_size_MHz": 11.3, "highest_NQR_line_MHz": 3.18}, "Te1": {"Vzz_1e21_V_per_m2": -4.38, "asymmetry": 0.33}, "Te2": {"Vzz_1e21_V_per_m2": -2.27, "asymmetry": 0.69}, "S": {"Vzz_1e21_V_per_m2": 0.32, "asymmetry": 0.48, "isotope": "33S", "quadrupole_coupling_size_MHz": 0.543, "highest_NQR_line_MHz": 0.282}}}, "structure": {"cell": {"a": 7.627, "b": 13.201, "c": 7.815, "beta": 109}, "sites": [["La", "4i", 0.2768, 0, 0.7818], ["La", "8j", 0.2487, 0.1747, 0.2227], ["Sb", "2a", 0, 0, 0], ["Te", "2d", 0, 0.5, 0.5], ["Te", "4h", 0, 0.1606, 0.5], ["S", "4g", 0, 0.3322, 0]], "relaxed_in": "r²SCAN+rVV10", "starting_structure": "a calculated one from the Alexandria database"}, "ground_state": {"method": "r²SCAN+rVV10", "program": "dft", "energy_above_hull_meV_per_atom": 33, "magnetic_order": "none"}, "notes_on_the_results": {"notes": ["At Sb, a coarser mesh of k-points changes the gradient by 6%.", "By Löwdin's projections, Sb's p orbital along the axis of Vzz holds 1.28 electrons, and the two across it 1.27 each on average. These counts move charge from anions to cations, so they compare only between sites with like neighbours, and to about 0.03 electron. In our tests an imbalance of under 0.2 electron followed the gradient poorly.", "At La1, La2, Te1, Te2 and S, a coarser mesh of k-points may change the gradient by up to a quarter, or by 0.04 × 10²¹ V/m² where it is small."]}, "run_times": {"this_property": ["r²SCAN+rVV10 single point with electric field gradients, 2 runs (12 atoms): 20 s (256 k-points) and 33 s (525 k-points) on 16 vCPUs (AMD EPYC).", "r²SCAN+rVV10 single point (12 atoms, 256 k-points): 34 s on 16 vCPUs (AMD EPYC).", "Together these used 23 vCPU-minutes."]}}